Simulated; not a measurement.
{"formula": "SmGdO2Se", "space_group": "P3m1", "property": "magnetic ground state among collinear orders", "method": {"name": "r²SCAN", "program": "our DFT code", "known_error": "On compounds whose moments are Gd's in our tests, it told rightly whether a magnet has a net moment or is an antiferromagnet in 74 of 88, and gave a net moment to 14 of the 68 antiferromagnets. Its competing phases and elements may have used any of our builds. Put on one zero, their energies agreed within 0.13 meV per atom in nine of ten, but about one magnetic run in fifty ended in another state."}, "notes": ["The moments are spins alone, and a site's is that within a sphere whose radius is about 0.4 of its atom's shortest bond.", "Sm is calculated as trivalent, with its 4f electrons held in the core, so their moment and levels are left out. Its PAW file is pslibrary's, regenerated with an added f projector that was set by agreement with VASP.", "Sm's empty 4f level may really lie below the conduction band, and narrow the gap.", "The gap in r²SCAN is usually too narrow, unless a real 4f level lies inside it.", "The nearest spins form triangles, whose three spins can't all be opposed. So a non-collinear order, which this search leaves out, may be lower."], "caution": "Some of these results are doubtful; see the notes after them.", "values": {"magnetic_order_without_the_4f_moments_of_Sm": "antiferromagnetic", "kind_of_order_is_decided_in_this_method": true, "net_moment_without_the_4f_moments_of_Sm_μB_per_formula_unit": 0.0, "site_moments_without_the_4f_moments_of_Sm_μB": {"Gd": [6.86, -6.86]}, "list_of_orders": [{"order": "the ground state's order (spins opposed in 2/3 of the Gd–Gd pairs at 3.91 Å, 2/3 at 6.78 Å and none at 6.91 Å)", "energy_meV_per_magnetic_atom": -2.3}, {"order": "spins opposed in 2/3 of the Gd–Gd pairs at 3.91 Å, 1/3 at 6.78 Å and none at 6.91 Å", "energy_meV_per_magnetic_atom": -2.3}, {"order": "spins opposed in 2/3 of the Gd–Gd pairs at 3.91 Å, 1/3 at 6.78 Å and all at 6.91 Å", "energy_meV_per_magnetic_atom": -2.3}, {"order": "spins opposed in 2/3 of the Gd–Gd pairs at 3.91 Å, 2/3 at 6.78 Å and all at 6.91 Å", "energy_meV_per_magnetic_atom": -2.3}, {"order": "parallel spins", "energy_meV_per_magnetic_atom": 0}]}, "structure": {"cell": {"a": 3.914, "c": 6.908}, "sites": [["Sm", "1a", 0, 0, 0], ["Gd", "1b", "1/3", "2/3", 0.4207], ["O", "1a", 0, 0, 0.3379], ["O", "1b", "1/3", "2/3", 0.0875], ["Se", "1c", "2/3", "1/3", 0.7086]], "relaxed_in": "r²SCAN", "starting_structure": "a calculated one from the Open Quantum Materials Database"}, "ground_state": {"method": "r²SCAN", "program": "our DFT code", "energy_above_hull_meV_per_atom": 1}, "notes_on_the_results": {"notes": ["By their coarse meshes of k-points, the list's energies can be several meV off.", "Spins are opposed in 2/3 of the Gd–Gd pairs at 3.91 Å. The spins form alternating (100) layers, 3.4 Å apart.", "This is the lowest state found from six collinear starts. The list's distances and energies, per Gd, are from rougher runs with fewer k-points, on the structure relaxed from parallel spins. With the full k-points, and relaxed only where that promised a gain, this state lies 2.3 meV per Gd below parallel spins. Relaxing this order promised next to no gain, so its structure is the one to which the parallel start relaxed. The list leaves out further states, from 0.0 up."]}}